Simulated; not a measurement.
{"formula": "BaAg2Pa2S7", "space_group": "I4/mmm", "property": "orbital make-up of the electronic states", "method": {"name": "r²SCAN+rVV10, with Löwdin's projections of the states", "program": "our DFT code", "known_error": "In our tests on 61 crystals, our DFT code and VASP agreed within 0.05 eV on a centre and 1 point on a share nine times in ten, but another choice of orbitals often changes a share by 10 to 60% of itself, and typically moves a centre by 0.1 eV, or by 0.3 for an early metal's d and 0.7 for a metal's p."}, "notes": ["Our DFT code projects the states on free atoms' orbitals, made orthogonal by Löwdin's method, and our own script averages over energy, so counts and shares are approximate.", "A shell's centre is the mean energy of the middle 80% of its filled states, over all its element's atoms, and its marks are the means around their 10% and 90% points. Its count includes its share of the bonds, so a formally empty shell has one too.", "Energies are from the valence-band top, and states are counted down to −12 eV, or −17 for Ba 5p, Pa 6d and S 3p. A shell may have gaps between its marks, so its centre is a mean and needn't be a level. Weight in a distant band can pull a mark far out, and the centre too.", "In reality the 5f states of Pa are much changed by spin–orbit coupling and by correlation, which are left out, so their figures are only a rough guide.", "The shares of the highest filled and the lowest empty state are means over any states that are degenerate with them. Those within 0.3 eV can differ, since a flatter band nearby can outweigh that state.", "The rest of the states lies in shells that aren't named, such as most elements' outer s, or in no orbital, as between the atoms. Most metals' empty p shells aren't projected on, so their neighbours' counts and shares take in part of that weight.", "The empty d shell of Ba is projected on for the shares, and not for the counts.", "The d shells of Ba and Pa are wide enough to take in part of the neighbours' states, so their weight in the filled states can be too high.", "These states are calculated without spin–orbit coupling, which would split Ba 5p.", "The remaining notes are on the crystal's structure and ground state.", "Few compounds of Pa have been made, so a missing competing phase is likelier than usual.", "The ground state's two gaps alone don't show whether spin–orbit coupling has inverted the bands.", "r²SCAN+rVV10 puts Cu's and Ag's filled d levels too high, so such a compound's gap is typically 0.6 to 1.1 eV too narrow, and can close.", "With spin–orbit coupling a gap in r²SCAN+rVV10 is usually too narrow, unless the bands are inverted, so it needn't be nearer the real one than the gap without."], "structure": {"cell": {"a": 5.298, "c": 20.449}, "sites": [["Ag", "4d", 0, 0.5, 0.25], ["Ba", "2a", 0, 0, 0], ["Pa", "4e", 0, 0, 0.3718], ["S", "2b", 0, 0, 0.5], ["S", "4e", 0, 0, 0.2481], ["S", "8g", 0, 0.5, 0.1105]], "relaxed_in": "r²SCAN+rVV10", "starting_structure": "a calculated one from the Alexandria database"}, "values": {"filled_shells": {"Ag 4d": {"electrons_per_atom": 9.8, "centre_eV": -4.09, "lower_mark_eV": -5.2, "upper_mark_eV": -2.2}, "Ba 5p": {"electrons_per_atom": 6.0, "centre_eV": -13.87, "lower_mark_eV": -14.1, "upper_mark_eV": -13.1}, "Pa 6d": {"electrons_per_atom": 2.8, "centre_eV": null, "lower_mark_eV": null, "upper_mark_eV": -2.8}, "Pa 5f": {"electrons_per_atom": 1.7, "centre_eV": -2.46, "lower_mark_eV": -4.0, "upper_mark_eV": -1.2}, "S 3p": {"electrons_per_atom": 4.6, "centre_eV": -3.32, "lower_mark_eV": -5.2, "upper_mark_eV": -1.6}}, "shares_within_0.3_eV_of_the_valence_band_top_percent": {"S 3p": 41, "Ag 4d": 25, "Pa 5f": 24, "Pa 6d": 7, "the rest": 3}, "shares_within_0.3_eV_of_the_conduction_band_bottom_percent": {"Pa 5f": 90, "Pa 6d": 5, "S 3p": 2, "Ba 5d": 1, "the rest": 2}, "shares_of_the_highest_filled_state_percent": {"S 3p": 40, "Pa 5f": 27, "Ag 4d": 24, "Pa 6d": 7, "the rest": 2}, "shares_of_the_lowest_empty_state_percent": {"Pa 5f": 62, "Pa 6d": 29, "Ba 5d": 8, "the rest": 2}}, "ground_state": {"method": "r²SCAN+rVV10", "program": "our DFT code", "energy_above_hull_meV_per_atom": 14, "magnetic_order": "none"}, "notes_on_the_results": {"notes": ["Part of Pa 6d lies far down, among the s bands, which pull its lower mark down to −13.2 eV, and can pull its centre too, which comes out at −5.82 eV, so neither is given as a value.", "The highest energy at which Ba 5p holds most of the states is −13.70 eV, with no empty range between that and the next filled states.", "The remaining notes are on the crystal's structure and ground state.", "The crystal's relaxation began in space group Immm with 12 atoms in the primitive cell, and ended within 0.03 Å of the higher symmetry of space group I4/mmm."]}, "run_times": {"this_property": ["Our DFT code, r²SCAN+rVV10 single point with density of states, 2 runs (12 atoms, 6×6×6 k-mesh, 11×11×11 k-mesh for the density of states): 36 s each on 16 vCPUs (Intel Xeon).", "Of these, the runs added for the analysis of the shells (methods run: r²SCAN+rVV10) used 9.6 vCPU-minutes.", "Of these, the runs added for the analysis of the band edges (methods run: r²SCAN+rVV10) used 9.6 vCPU-minutes.", "A calculation may also rest on runs that weren't added for it."]}}